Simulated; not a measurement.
{"material": "VSb₂ on Ge(001)", "family": "metallic compounds on silicon and germanium", "design": {"semiconductor": "Ge", "face": "(001)", "contact": "VSb2"}, "name": "VSb₂ on Ge(001)", "semiconductor": "Ge", "semiconductor_face": "(001)", "contact": "VSb2", "contact_structure": "relaxed from COD 8100157", "contact_space_group": "I4/mcm", "spin": "none, so any magnetic order is left out", "terminating_element": null, "segregated_element": null, "method": "Periodic cells of alternating semiconductor and contact, each with two interfaces and its own orientation of the contact, which takes the strain. The learned potential PET-MAD chose each cell's endings and arrangement. Our DFT code then relaxed all but the semiconductor's middle in r²SCAN (PAW, 480 eV). A barrier joins r²SCAN's Fermi level to the bulk's HSE06 band edges through the electrostatic potential in that middle, with spin–orbit coupling in the valence edge. It and the interface energy are means of the cell's two interfaces. The interface energy is against the bulk semiconductor and the strained contact, whose strain energy is the learned potential's, at the chemical potentials given, which are in the middle of any range that is left free, and against the pure element for any added atoms. That with no reservoir has each cell at the potentials that favour it least, of those that the two crystals allow. A relaxation has settled once its forces are under 0.12 eV/Å and the next step promises under 0.03 eV, or once they are under 0.35 eV/Å and two steps have gained under 0.03 eV.", "check_against_measurements": {"summary": "This method failed its comparison with measurements on such contacts. Against published barriers of 12 compound contacts on Si and Ge, half of them sputtered nitrides and most with one reading, it was 0.30 eV off (root mean square). The difference between two contacts was 0.36 eV off, which is worse than the 0.26 eV of predicting none, and had the right sign in only 7 of 18 pairs that differ by 0.2 eV or more. Three of the nitrides, including the worst miss, had an amorphous layer at the interface, which the calculation lacks, but it fails without them too. SiGe and interface energies are unchecked. So these values are this method's, and aren't known to be a real contact's.", "properties": {}}, "known_limit": "In the comparison with measurements, six of the seven contacts on Ge whose electron barriers were calculated under 0.35 eV measure 0.49 to 0.60 eV. So a low calculated electron barrier on Ge, or a high one for holes, is probably not a real contact's.", "notes": ["every interface is clean and at 0 K; the search lets the outer 3 to 4 Å of each crystal mix, which for a reactive metal can take up most or all of the contact, as that may be only 11 Å thick", "the search is short and can miss the lowest arrangement, and the barriers have no image lowering or band bending", "the k-mesh is shifted to leave out the zone's centre, so states at a band's very edge aren't sampled; a negative barrier means that the Fermi level lies in the band, and its size is rough", "VASP supplied the band edges' small steps from the k-mesh to the true extrema, and the spin–orbit shift"], "caution": "Some of these results are doubtful; see the notes after them.", "electron_barrier_eV": 0.73, "hole_barrier_eV": -0.07, "hse06_band_gap_eV": 0.65, "interface_energy_J_per_m2": 0.71, "interface_energy_with_no_reservoir_J_per_m2": 0.74, "values_are": "means over the cells", "cells_without_a_result": 0, "barrier_standard_error_eV": 0.1, "barrier_standard_error_is": "from the 0.14 eV by which such a contact's cells usually scatter", "chemical_potentials_against_the_elements_eV": {"Ge": 0.0, "V": -0.09, "Sb": -0.04}, "cells": [{"contact_face": "(001)", "contact_strains_percent": [-3.4, -3.4], "area_angstrom2": 80.5, "formula": "Ge88Sb41V17", "electron_barrier_eV": 0.77, "hole_barrier_eV": -0.12, "interface_energy_J_per_m2": 0.64, "rough_electron_barriers_at_the_semiconductors_upper_and_lower_faces_from_the_field_in_its_middle_eV": [0.93, 0.61], "k_mesh": [4, 4, 1], "largest_force_eV_per_angstrom": 0.063, "relaxation_settled": true, "thickest_mixed_layer_angstrom": 0.1, "contact_atoms": 58, "contact_atoms_over_3.6_angstrom_from_the_semiconductors": 43, "structure_from_the_learned_potential": {"lattice_angstrom": [[4.013, 8.027, 0.0], [-8.027, 4.013, 0.0], [0.218, -1.682, 40.542]], "species": ["Sb", "Sb", "Sb", "Sb", "Sb", "Sb", "Sb", "Sb", "V", "V", "V", "V", "Sb", "Sb", "Sb", "Sb", "Sb", "Sb", "Sb", "Sb", "Ge", "Ge", "Ge", "Ge", "Ge", "Ge", "Ge", "Ge", "Ge", "Ge", "Ge", "Ge", "Ge", "Ge", "Ge", "Ge", "Ge", "Ge", "Ge", "Ge", "Ge", "Ge", "Ge", "Ge", "Ge", "Ge", "Ge", "Ge", "Ge", "Ge", "Ge", "Ge", "Ge", "Ge", "Ge", "Ge", "Ge", "Ge", "Ge", "Ge", "Ge", "Ge", "Ge", "Ge", "Ge", "Ge", "Ge", "Ge", "Ge", "Ge", "Ge", "Ge", "Ge", "Ge", "Ge", "Ge", "Ge", "Ge", "Ge", "Ge", "Ge", "Ge", "Ge", "Ge", "Ge", "Ge", "Ge", "Ge", "Ge", "Ge", "Ge", "Ge", "Ge", "Ge", "Ge", "Ge", "Ge", "Ge", "Ge", "Ge", "Ge", "Ge", "Ge", "Ge", "Ge", "Ge", "Ge", "Sb", "Ge", "V", "Sb", "Sb", "Sb", "Sb", "Sb", "Sb", "Sb", "Sb", "V", "V", "V", "V", "Sb", "Sb", "Sb", "Sb", "Sb", "Sb", "Sb", "Sb", "V", "V", "V", "V", "Sb", "Sb", "Sb", "Sb", "Sb", "Sb", "Sb", "Sb", "V", "V", "V", "V"], "cartesian_positions_angstrom": [[2.405, 7.421, -18.197], [-2.388, 7.945, -18.202], [-3.736, 2.06, -18.17], [-5.762, 8.042, -18.171], [-0.271, 5.282, -18.174], [-6.262, 3.308, -18.16], [-3.646, 5.42, -18.149], [-0.365, 1.927, -18.14], [0.006, 7.687, -16.943], [-3.985, 9.688, -16.838], [-2.008, 3.67, -16.768], [-6.014, 5.684, -16.742], [1.673, 6.028, -15.401], [0.345, 3.44, -15.273], [-1.566, 9.324, -15.274], [-4.213, 7.379, -15.269], [-1.638, 6.045, -15.256], [-4.337, 3.948, -15.254], [-7.75, 4.019, -15.252], [1.651, 9.201, -15.164], [-0.05, 8.339, -13.063], [-4.74, 7.979, -12.694], [0.751, 3.954, -12.664], [-7.232, 3.99, -12.636], [-4.705, 4.07, -12.596], [0.052, 6.149, -11.656], [-3.997, 10.007, -11.435], [-0.049, 10.082, -11.35], [0.115, 1.979, -11.332], [-4.116, 6.06, -11.305], [-1.95, 6.02, -10.112], [1.98, 6.125, -10.04], [-1.985, 2.036, -10.019], [-2.034, 9.943, -9.916], [-6.024, 6.013, -9.776], [-1.974, 4.046, -8.599], [2.019, 8.075, -8.548], [-1.998, 7.943, -8.537], [2.006, 4.106, -8.531], [-6.033, 3.946, -8.473], [-3.982, 4.002, -7.126], [0.01, 8.026, -7.118], [0.001, 4.049, -7.116], [-4.01, 8.025, -7.111], [4.0, 8.027, -7.079], [0.008, 10.031, -5.686], [-4.017, 6.012, -5.69], [-4.013, 10.027, -5.674], [-0.0, 2.029, -5.686], [0.001, 6.035, -5.676], [2.007, 6.02, -4.257], [-2.007, 2.007, -4.257], [-2.007, 6.02, -4.257], [-2.007, 10.033, -4.257], [-6.02, 6.02, -4.257], [2.007, 8.027, -2.838], [-2.007, 4.013, -2.838], [-2.007, 8.027, -2.838], [-6.02, 4.013, -2.838], [-6.02, 8.027, -2.838], [-4.013, 8.027, -1.419], [0.0, 0.0, -1.419], [0.0, 4.013, -1.419], [0.0, 8.027, -1.419], [-4.013, 4.013, -1.419], [-4.013, 10.033, 0.0], [0.0, 2.007, 0.0], [0.0, 6.02, 0.0], [0.0, 10.033, 0.0], [-4.013, 6.02, 0.0], [-2.007, 6.02, 1.419], [-2.007, 10.033, 1.419], [-6.02, 6.02, 1.419], [2.007, 6.02, 1.419], [-2.007, 2.007, 1.419], [-2.007, 8.027, 2.838], [-6.02, 4.013, 2.838], [-6.02, 8.027, 2.838], [2.007, 8.027, 2.838], [-2.007, 4.013, 2.838], [0.0, 4.013, 4.257], [0.0, 8.027, 4.257], [-4.013, 4.013, 4.257], [-4.013, 8.027, 4.257], [0.0, 0.0, 4.257], [-0.012, 6.034, 5.67], [0.026, 10.033, 5.691], [-4.02, 6.024, 5.712], [-3.999, 10.014, 5.671], [-0.026, 2.007, 5.685], [2.002, 6.04, 7.056], [-1.988, 9.9, 7.094], [-6.063, 6.009, 7.116], [-1.991, 6.071, 7.144], [-2.003, 2.068, 7.164], [-6.085, 3.886, 8.416], [1.928, 4.063, 8.503], [1.917, 8.027, 8.507], [-1.901, 4.116, 8.609], [-1.958, 7.998, 8.714], [-4.075, 4.075, 9.78], [3.962, 7.933, 9.861], [-4.122, 8.059, 9.965], [0.088, 4.278, 10.211], [0.078, 7.735, 10.208], [0.647, 1.952, 11.033], [-4.828, 5.991, 11.097], [-3.111, 2.093, 11.157], [-4.91, 10.042, 11.257], [0.465, 6.01, 12.172], [-1.452, 4.385, 13.492], [-1.4, 7.646, 13.514], [-3.533, 10.328, 13.628], [-4.066, 5.642, 13.62], [0.525, 1.687, 13.684], [1.847, 4.257, 13.708], [1.932, 7.67, 13.742], [-4.187, 2.228, 13.74], [-5.81, 3.998, 15.127], [-3.794, 7.992, 15.161], [-1.795, 2.007, 15.221], [0.211, 5.998, 15.227], [-2.056, 9.645, 16.528], [-0.046, 3.626, 16.527], [-0.142, 0.236, 16.565], [-2.166, 6.264, 16.51], [-5.55, 6.364, 16.554], [0.466, 8.38, 16.554], [-3.434, 3.749, 16.548], [2.607, 5.738, 16.532], [-5.802, 3.986, 18.034], [0.212, 5.996, 17.991], [-1.793, 1.986, 18.037], [-3.792, 8.002, 18.03], [1.963, 7.631, 19.454], [-4.057, 5.625, 19.456], [-4.166, 2.245, 19.46], [1.851, 4.252, 19.435], [-1.528, 4.362, 19.445], [-3.535, 10.38, 19.457], [0.586, 1.722, 19.462], [-1.416, 7.741, 19.448], [-1.79, 1.986, 20.888], [-3.797, 8.007, 20.876], [-5.806, 3.988, 20.881], [0.222, 5.995, 20.873]]}, "structure_relaxed_in_r2scan": {"lattice_angstrom": [[4.013, 8.027, 0.0], [-8.027, 4.013, 0.0], [0.203, -1.685, 40.447]], "species": ["Sb", "Sb", "Sb", "Sb", "Sb", "Sb", "Sb", "Sb", "V", "V", "V", "V", "Sb", "Sb", "Sb", "Sb", "Sb", "Sb", "Sb", "Sb", "Ge", "Ge", "Ge", "Ge", "Ge", "Ge", "Ge", "Ge", "Ge", "Ge", "Ge", "Ge", "Ge", "Ge", "Ge", "Ge", "Ge", "Ge", "Ge", "Ge", "Ge", "Ge", "Ge", "Ge", "Ge", "Ge", "Ge", "Ge", "Ge", "Ge", "Ge", "Ge", "Ge", "Ge", "Ge", "Ge", "Ge", "Ge", "Ge", "Ge", "Ge", "Ge", "Ge", "Ge", "Ge", "Ge", "Ge", "Ge", "Ge", "Ge", "Ge", "Ge", "Ge", "Ge", "Ge", "Ge", "Ge", "Ge", "Ge", "Ge", "Ge", "Ge", "Ge", "Ge", "Ge", "Ge", "Ge", "Ge", "Ge", "Ge", "Ge", "Ge", "Ge", "Ge", "Ge", "Ge", "Ge", "Ge", "Ge", "Ge", "Ge", "Ge", "Ge", "Ge", "Ge", "Ge", "Ge", "Sb", "Ge", "V", "Sb", "Sb", "Sb", "Sb", "Sb", "Sb", "Sb", "Sb", "V", "V", "V", "V", "Sb", "Sb", "Sb", "Sb", "Sb", "Sb", "Sb", "Sb", "V", "V", "V", "V", "Sb", "Sb", "Sb", "Sb", "Sb", "Sb", "Sb", "Sb", "V", "V", "V", "V"], "cartesian_positions_angstrom": [[2.414, 7.432, -18.185], [-2.392, 7.938, -18.176], [-3.741, 2.052, -18.14], [-5.76, 8.03, -18.144], [-0.252, 5.282, -18.136], [-6.259, 3.306, -18.157], [-3.657, 5.426, -18.135], [-0.353, 1.919, -18.128], [0.01, 7.694, -16.926], [-3.976, 9.69, -16.836], [-2.004, 3.656, -16.796], [-6.005, 5.675, -16.735], [1.675, 5.988, -15.426], [0.339, 3.414, -15.237], [-1.563, 9.309, -15.282], [-4.237, 7.386, -15.243], [-1.65, 6.035, -15.285], [-4.329, 3.941, -15.202], [-7.737, 4.014, -15.225], [1.645, 9.197, -15.182], [-0.034, 8.3, -13.039], [-4.757, 7.993, -12.661], [0.736, 3.975, -12.635], [-7.244, 4.009, -12.602], [-4.721, 4.054, -12.56], [0.066, 6.151, -11.582], [-3.994, 10.016, -11.412], [-0.049, 10.058, -11.339], [0.106, 1.996, -11.309], [-4.12, 6.058, -11.301], [-1.965, 6.028, -10.088], [2.005, 6.128, -9.998], [-1.99, 2.037, -9.998], [-2.032, 9.942, -9.901], [-6.024, 6.012, -9.768], [-1.978, 4.046, -8.588], [2.013, 8.079, -8.528], [-1.999, 7.952, -8.521], [2.003, 4.096, -8.521], [-6.032, 3.947, -8.473], [-3.986, 4.004, -7.122], [0.007, 8.025, -7.106], [-0.004, 4.048, -7.11], [-4.012, 8.026, -7.104], [4.002, 8.028, -7.078], [0.008, 10.032, -5.684], [-4.019, 6.013, -5.688], [-4.013, 10.028, -5.674], [-0.0, 2.025, -5.685], [0.001, 6.031, -5.672], [2.007, 6.02, -4.257], [-2.007, 2.007, -4.257], [-2.007, 6.02, -4.257], [-2.007, 10.033, -4.257], [-6.02, 6.02, -4.257], [2.007, 8.027, -2.838], [-2.007, 4.013, -2.838], [-2.007, 8.027, -2.838], [-6.02, 4.013, -2.838], [-6.02, 8.027, -2.838], [-4.013, 8.027, -1.419], [0.0, 0.0, -1.419], [0.0, 4.013, -1.419], [0.0, 8.027, -1.419], [-4.013, 4.013, -1.419], [-4.013, 10.033, 0.0], [0.0, 2.007, 0.0], [0.0, 6.02, 0.0], [0.0, 10.033, 0.0], [-4.013, 6.02, 0.0], [-2.007, 6.02, 1.419], [-2.007, 10.033, 1.419], [-6.02, 6.02, 1.419], [2.007, 6.02, 1.419], [-2.007, 2.007, 1.419], [-2.007, 8.027, 2.838], [-6.02, 4.013, 2.838], [-6.02, 8.027, 2.838], [2.007, 8.027, 2.838], [-2.007, 4.013, 2.838], [0.0, 4.013, 4.257], [0.0, 8.027, 4.257], [-4.013, 4.013, 4.257], [-4.013, 8.027, 4.257], [0.0, 0.0, 4.257], [-0.005, 6.035, 5.666], [0.022, 10.036, 5.684], [-4.014, 6.022, 5.712], [-3.999, 10.013, 5.664], [-0.02, 2.007, 5.685], [2.015, 6.039, 7.05], [-1.986, 9.907, 7.083], [-6.056, 6.011, 7.114], [-1.977, 6.066, 7.14], [-2.005, 2.064, 7.154], [-6.078, 3.887, 8.408], [1.943, 4.061, 8.489], [1.932, 8.03, 8.491], [-1.888, 4.11, 8.6], [-1.947, 8.0, 8.695], [-4.062, 4.085, 9.764], [3.968, 7.941, 9.855], [-4.103, 8.068, 9.959], [0.121, 4.278, 10.206], [0.096, 7.731, 10.185], [0.663, 1.955, 11.01], [-4.818, 5.992, 11.075], [-3.118, 2.086, 11.133], [-4.917, 10.051, 11.239], [0.413, 6.011, 12.204], [-1.47, 4.381, 13.493], [-1.396, 7.662, 13.537], [-3.528, 10.326, 13.599], [-4.087, 5.642, 13.625], [0.512, 1.693, 13.661], [1.849, 4.262, 13.718], [1.946, 7.682, 13.735], [-4.176, 2.243, 13.731], [-5.816, 4.003, 15.169], [-3.801, 7.991, 15.199], [-1.801, 2.012, 15.25], [0.211, 6.001, 15.246], [-2.056, 9.656, 16.539], [-0.042, 3.624, 16.508], [-0.146, 0.237, 16.569], [-2.172, 6.249, 16.508], [-5.553, 6.362, 16.567], [0.451, 8.382, 16.533], [-3.443, 3.754, 16.564], [2.598, 5.752, 16.53], [-5.806, 3.987, 18.004], [0.205, 5.999, 17.949], [-1.803, 1.987, 17.965], [-3.804, 8.005, 17.964], [1.954, 7.63, 19.408], [-4.056, 5.624, 19.432], [-4.174, 2.232, 19.431], [1.833, 4.246, 19.405], [-1.54, 4.36, 19.409], [-3.562, 10.383, 19.415], [0.573, 1.737, 19.432], [-1.423, 7.747, 19.404], [-1.8, 1.986, 20.892], [-3.809, 8.012, 20.866], [-5.82, 3.984, 20.836], [0.214, 5.989, 20.868]]}}, {"contact_face": "(110)", "contact_strains_percent": [5.3, -1.6], "area_angstrom2": 80.5, "formula": "Ge90Sb42V18", "electron_barrier_eV": 0.68, "hole_barrier_eV": -0.03, "interface_energy_J_per_m2": 0.78, "k_mesh": [6, 2, 1], "largest_force_eV_per_angstrom": 0.04, "relaxation_settled": true, "thickest_mixed_layer_angstrom": 0.0, "contact_atoms": 60, "contact_atoms_over_3.6_angstrom_from_the_semiconductors": 44, "structure_from_the_learned_potential": {"lattice_angstrom": [[4.013, 4.013, 0.0], [-12.04, 8.027, 0.0], [-6.044, 1.999, 42.186]], "species": ["Sb", "Sb", "Sb", "V", "V", "V", "V", "V", "V", "Sb", "Sb", "Sb", "Sb", "Sb", "Sb", "Sb", "Sb", "Sb", "Ge", "Ge", "Ge", "Ge", "Ge", "Ge", "Ge", "Ge", "Ge", "Ge", "Ge", "Ge", "Ge", "Ge", "Ge", "Ge", "Ge", "Ge", "Ge", "Ge", "Ge", "Ge", "Ge", "Ge", "Ge", "Ge", "Ge", "Ge", "Ge", "Ge", "Ge", "Ge", "Ge", "Ge", "Ge", "Ge", "Ge", "Ge", "Ge", "Ge", "Ge", "Ge", "Ge", "Ge", "Ge", "Ge", "Ge", "Ge", "Ge", "Ge", "Ge", "Ge", "Ge", "Ge", "Ge", "Ge", "Ge", "Ge", "Ge", "Ge", "Ge", "Ge", "Ge", "Ge", "Ge", "Ge", "Ge", "Ge", "Ge", "Ge", "Ge", "Ge", "Ge", "Ge", "Ge", "Ge", "Ge", "Ge", "Ge", "Ge", "Ge", "Ge", "Ge", "Ge", "Ge", "Ge", "Ge", "Ge", "Ge", "Ge", "Sb", "Sb", "Sb", "Sb", "Sb", "Sb", "Sb", "Sb", "Sb", "V", "V", "V", "V", "V", "V", "Sb", "Sb", "Sb", "Sb", "Sb", "Sb", "Sb", "Sb", "Sb", "Sb", "Sb", "Sb", "V", "V", "V", "V", "V", "V", "Sb", "Sb", "Sb", "Sb", "Sb", "Sb", "Sb", "Sb", "Sb"], "cartesian_positions_angstrom": [[1.238, 4.972, -18.08], [-4.131, 6.281, -18.03], [-9.484, 7.604, -18.003], [-0.773, 2.935, -17.316], [-1.452, 5.62, -17.283], [-6.806, 6.906, -17.192], [-0.138, 0.299, -17.237], [-6.131, 4.23, -17.208], [-7.471, 9.658, -17.143], [1.848, 2.284, -16.188], [-4.795, 8.779, -16.079], [-3.396, 3.77, -16.178], [-0.147, 4.49, -15.111], [-8.067, 8.015, -15.03], [-1.421, 1.422, -15.027], [-6.917, 11.33, -14.962], [-5.644, 5.749, -14.939], [-2.513, 6.683, -14.929], [-3.381, 4.01, -12.938], [-4.65, 8.105, -12.923], [3.585, 3.922, -12.814], [-0.827, 4.012, -12.563], [-7.196, 8.081, -12.508], [-4.006, 6.048, -11.516], [0.01, 1.936, -11.456], [-0.008, 6.085, -11.44], [-7.997, 6.001, -11.417], [-7.98, 10.066, -11.295], [-2.026, 6.137, -10.011], [-5.976, 5.936, -10.0], [-2.001, 1.936, -9.99], [1.996, 1.982, -9.957], [-5.957, 10.129, -9.909], [-2.009, 4.034, -8.629], [-5.991, 8.017, -8.593], [1.995, 3.989, -8.519], [-1.996, 8.038, -8.481], [-10.027, 8.066, -8.459], [-0.034, 4.016, -7.135], [-3.975, 4.015, -7.121], [-7.98, 8.041, -7.111], [-4.023, 8.028, -7.103], [3.996, 4.014, -7.082], [-0.009, 2.022, -5.682], [-8.027, 6.027, -5.684], [-8.018, 10.033, -5.67], [0.005, 6.02, -5.692], [-4.01, 6.017, -5.682], [-6.02, 10.033, -4.257], [-2.007, 6.02, -4.257], [-6.02, 6.02, -4.257], [2.007, 2.007, -4.257], [-2.007, 2.007, -4.257], [-10.033, 8.027, -2.838], [-2.007, 8.027, -2.838], [-6.02, 8.027, -2.838], [2.007, 4.013, -2.838], [-2.007, 4.013, -2.838], [-4.013, 8.027, -1.419], [0.0, 4.013, -1.419], [-4.013, 4.013, -1.419], [-8.027, 8.027, -1.419], [4.013, 4.013, -1.419], [-8.027, 6.02, 0.0], [0.0, 6.02, 0.0], [-4.013, 6.02, 0.0], [-8.027, 10.033, 0.0], [0.0, 2.007, 0.0], [-2.007, 6.02, 1.419], [2.007, 2.007, 1.419], [-2.007, 2.007, 1.419], [-6.02, 6.02, 1.419], [-6.02, 10.033, 1.419], [-2.007, 8.027, 2.838], [2.007, 4.013, 2.838], [-2.007, 4.013, 2.838], [-6.02, 8.027, 2.838], [-10.033, 8.027, 2.838], [0.0, 4.013, 4.257], [-8.027, 8.027, 4.257], [4.013, 4.013, 4.257], [-4.013, 4.013, 4.257], [-4.013, 8.027, 4.257], [0.031, 6.02, 5.69], [-8.052, 10.03, 5.668], [-0.041, 2.004, 5.699], [-4.036, 6.018, 5.681], [-7.991, 6.026, 5.686], [-6.022, 10.06, 7.043], [-2.007, 6.019, 7.053], [-10.061, 10.001, 7.098], [-6.008, 5.997, 7.171], [-2.018, 2.017, 7.197], [-5.972, 8.107, 8.489], [-10.06, 7.994, 8.533], [1.992, 3.935, 8.562], [-1.98, 7.928, 8.571], [-2.042, 4.116, 8.578], [-7.998, 8.042, 9.874], [-3.998, 7.982, 9.994], [-8.039, 11.956, 10.028], [-0.029, 4.062, 10.013], [-4.026, 4.02, 10.08], [-7.209, 6.052, 11.082], [-0.853, 1.991, 11.138], [-8.46, 9.93, 11.394], [-4.662, 6.068, 11.5], [0.606, 6.001, 11.512], [-2.544, 4.665, 13.497], [-1.641, 7.741, 13.513], [-6.927, 9.307, 13.538], [2.566, 3.398, 13.598], [-8.076, 5.99, 13.603], [-0.172, 2.462, 13.687], [-4.824, 6.753, 14.662], [0.585, 5.758, 14.75], [-10.228, 8.271, 14.765], [-7.505, 7.647, 15.72], [-2.147, 6.231, 15.783], [-8.183, 10.316, 15.813], [-6.821, 4.883, 15.769], [-1.471, 3.599, 15.855], [-0.804, 0.915, 15.887], [-5.489, 9.601, 16.581], [-4.149, 4.263, 16.609], [1.213, 2.953, 16.655], [-8.712, 8.685, 18.065], [-3.366, 7.334, 18.04], [-2.023, 1.997, 18.117], [-11.62, 7.872, 18.117], [-6.287, 6.546, 18.012], [-0.921, 5.202, 18.089], [-5.487, 9.615, 19.502], [-4.149, 4.273, 19.523], [1.201, 2.926, 19.569], [-8.166, 10.284, 20.381], [-6.835, 4.934, 20.322], [-1.474, 3.591, 20.397], [-7.493, 7.604, 20.363], [-2.141, 6.269, 20.381], [-0.814, 0.918, 20.439], [-10.171, 8.289, 21.241], [-4.817, 6.942, 21.193], [0.534, 5.603, 21.261], [-8.042, 6.015, 22.64], [-2.688, 4.673, 22.693], [2.653, 3.322, 22.72], [-6.941, 9.218, 22.666], [-5.598, 3.862, 22.639], [-0.267, 2.533, 22.744]]}, "structure_relaxed_in_r2scan": {"lattice_angstrom": [[4.013, 4.013, 0.0], [-12.04, 8.027, 0.0], [-6.031, 1.981, 42.034]], "species": ["Sb", "Sb", "Sb", "V", "V", "V", "V", "V", "V", "Sb", "Sb", "Sb", "Sb", "Sb", "Sb", "Sb", "Sb", "Sb", "Ge", "Ge", "Ge", "Ge", "Ge", "Ge", "Ge", "Ge", "Ge", "Ge", "Ge", "Ge", "Ge", "Ge", "Ge", "Ge", "Ge", "Ge", "Ge", "Ge", "Ge", "Ge", "Ge", "Ge", "Ge", "Ge", "Ge", "Ge", "Ge", "Ge", "Ge", "Ge", "Ge", "Ge", "Ge", "Ge", "Ge", "Ge", "Ge", "Ge", "Ge", "Ge", "Ge", "Ge", "Ge", "Ge", "Ge", "Ge", "Ge", "Ge", "Ge", "Ge", "Ge", "Ge", "Ge", "Ge", "Ge", "Ge", "Ge", "Ge", "Ge", "Ge", "Ge", "Ge", "Ge", "Ge", "Ge", "Ge", "Ge", "Ge", "Ge", "Ge", "Ge", "Ge", "Ge", "Ge", "Ge", "Ge", "Ge", "Ge", "Ge", "Ge", "Ge", "Ge", "Ge", "Ge", "Ge", "Ge", "Ge", "Ge", "Sb", "Sb", "Sb", "Sb", "Sb", "Sb", "Sb", "Sb", "Sb", "V", "V", "V", "V", "V", "V", "Sb", "Sb", "Sb", "Sb", "Sb", "Sb", "Sb", "Sb", "Sb", "Sb", "Sb", "Sb", "V", "V", "V", "V", "V", "V", "Sb", "Sb", "Sb", "Sb", "Sb", "Sb", "Sb", "Sb", "Sb"], "cartesian_positions_angstrom": [[1.224, 4.999, -17.998], [-4.131, 6.326, -17.913], [-9.484, 7.635, -17.914], [-0.817, 2.972, -17.292], [-1.47, 5.628, -17.186], [-6.784, 6.956, -17.116], [-0.142, 0.344, -17.201], [-6.115, 4.273, -17.163], [-7.473, 9.719, -17.106], [1.811, 2.292, -16.098], [-4.766, 8.9, -15.975], [-3.444, 3.723, -16.12], [-0.124, 4.447, -15.033], [-8.083, 8.068, -14.957], [-1.427, 1.489, -15.001], [-6.941, 11.38, -14.898], [-5.545, 5.784, -14.882], [-2.615, 6.728, -14.878], [-3.366, 4.024, -12.841], [-4.72, 8.101, -12.786], [3.444, 3.853, -12.754], [-0.824, 4.008, -12.48], [-7.245, 8.068, -12.429], [-4.017, 6.046, -11.439], [-0.003, 1.887, -11.436], [-0.001, 6.087, -11.387], [-8.02, 5.994, -11.348], [-7.977, 10.06, -11.224], [-2.023, 6.129, -9.965], [-5.991, 5.928, -9.944], [-1.998, 1.927, -9.948], [1.978, 1.969, -9.932], [-5.964, 10.102, -9.843], [-2.011, 4.023, -8.607], [-5.996, 8.001, -8.553], [1.988, 3.973, -8.5], [-2.005, 8.025, -8.44], [-10.04, 8.06, -8.433], [-0.032, 4.009, -7.119], [-3.977, 4.008, -7.103], [-7.995, 8.035, -7.092], [-4.028, 8.016, -7.074], [3.988, 4.008, -7.066], [-0.013, 2.015, -5.676], [-8.029, 6.022, -5.676], [-8.019, 10.029, -5.662], [0.004, 6.013, -5.684], [-4.008, 6.007, -5.671], [-6.02, 10.033, -4.257], [-2.007, 6.02, -4.257], [-6.02, 6.02, -4.257], [2.007, 2.007, -4.257], [-2.007, 2.007, -4.257], [-10.033, 8.027, -2.838], [-2.007, 8.027, -2.838], [-6.02, 8.027, -2.838], [2.007, 4.013, -2.838], [-2.007, 4.013, -2.838], [-4.013, 8.027, -1.419], [0.0, 4.013, -1.419], [-4.013, 4.013, -1.419], [-8.027, 8.027, -1.419], [4.013, 4.013, -1.419], [-8.027, 6.02, 0.0], [0.0, 6.02, 0.0], [-4.013, 6.02, 0.0], [-8.027, 10.033, 0.0], [0.0, 2.007, 0.0], [-2.007, 6.02, 1.419], [2.007, 2.007, 1.419], [-2.007, 2.007, 1.419], [-6.02, 6.02, 1.419], [-6.02, 10.033, 1.419], [-2.007, 8.027, 2.838], [2.007, 4.013, 2.838], [-2.007, 4.013, 2.838], [-6.02, 8.027, 2.838], [-10.033, 8.027, 2.838], [0.0, 4.013, 4.257], [-8.027, 8.027, 4.257], [4.013, 4.013, 4.257], [-4.013, 4.013, 4.257], [-4.013, 8.027, 4.257], [0.034, 6.019, 5.681], [-8.052, 10.028, 5.66], [-0.032, 2.004, 5.693], [-4.03, 6.016, 5.664], [-7.996, 6.026, 5.678], [-6.025, 10.064, 7.024], [-2.004, 6.017, 7.025], [-10.057, 9.995, 7.086], [-6.0, 5.995, 7.141], [-2.011, 2.015, 7.184], [-5.966, 8.093, 8.436], [-10.062, 7.989, 8.52], [2.013, 3.935, 8.533], [-1.98, 7.933, 8.53], [-2.025, 4.119, 8.548], [-7.979, 8.048, 9.818], [-4.007, 7.994, 9.939], [-8.033, 11.92, 10.023], [-0.004, 4.079, 9.973], [-4.019, 4.036, 10.021], [-7.244, 6.054, 11.022], [-0.828, 2.0, 11.067], [-8.597, 9.871, 11.344], [-4.716, 6.085, 11.377], [0.642, 6.03, 11.425], [-2.628, 4.704, 13.477], [-1.539, 7.768, 13.478], [-6.95, 9.358, 13.494], [2.573, 3.476, 13.597], [-8.087, 6.041, 13.552], [-0.136, 2.419, 13.629], [-4.775, 6.875, 14.577], [0.557, 5.704, 14.725], [-10.243, 8.287, 14.697], [-7.485, 7.695, 15.704], [-2.112, 6.261, 15.764], [-8.179, 10.358, 15.799], [-6.795, 4.928, 15.715], [-1.48, 3.6, 15.786], [-0.828, 0.946, 15.893], [-5.481, 9.619, 16.512], [-4.142, 4.298, 16.512], [1.213, 2.969, 16.597], [-8.732, 8.713, 18.006], [-3.381, 7.371, 17.995], [-2.053, 2.042, 18.08], [-11.595, 7.899, 18.082], [-6.244, 6.556, 17.948], [-0.891, 5.21, 18.063], [-5.481, 9.646, 19.428], [-4.138, 4.29, 19.441], [1.193, 2.945, 19.509], [-8.155, 10.307, 20.312], [-6.824, 4.96, 20.266], [-1.467, 3.624, 20.351], [-7.487, 7.638, 20.284], [-2.135, 6.293, 20.324], [-0.804, 0.947, 20.37], [-10.158, 8.302, 21.193], [-4.827, 6.957, 21.125], [0.539, 5.631, 21.206], [-8.074, 6.053, 22.557], [-2.712, 4.696, 22.629], [2.639, 3.354, 22.641], [-6.91, 9.221, 22.573], [-5.575, 3.883, 22.553], [-0.223, 2.54, 22.687]]}}], "notes_on_the_results": {"notes": ["at hole barriers under 0.02 eV the Fermi level is inside r²SCAN's own valence band, whose holes may hold the barrier up"]}, "run_times": ["structure search with the learned potential PET-MAD, 3 runs (120 to 150 atoms): 345 to 836 s each on 16 vCPUs (AMD EPYC, Intel Xeon).", "r²SCAN relaxation in our DFT code, 2 runs (146 to 150 atoms): 277 to 356 s each on 16 vCPUs (AMD EPYC, Intel Xeon).", "r²SCAN single point in our DFT code (146 atoms): 580 s on 60 vCPUs (AMD EPYC).", "r²SCAN single point in our DFT code (150 atoms): 116 s on 60 vCPUs (AMD EPYC)."]}